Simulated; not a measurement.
{"material": "amorphous SiO₂/largely crystalline HfO₂ with an oxide layer of 50% Li and 50% Sn, at 3.6×10¹⁴ cations/cm²", "family": "thinner and thicker dipole layers between amorphous silica and largely crystalline hafnia", "design": {"dopant": "Sn", "codopant": "Li", "share": 50, "cations": 4}, "added_cations_1e14_per_cm2": {"Li": 1.81, "Sn": 1.81}, "method": "Learned potentials made this structure. NEP89 quenched the two films, and PET-MAD relaxed them, and then, with every mass set to 25 u, melted the middle of the stack at 5000 K, held it at 3200 K for 4.5 ps, cooled it to 1400 K in 9 ps and then to 100 K, and relaxed it. r²SCAN at 500 eV (PAW, Γ point, dipole correction) then relaxed it for up to 12 steps, towards 0.12 eV/Å. Atoms tagged 0 stayed where the potentials put them, and those tagged 2 moved as one body. The undoped stacks' and crystalline oxides' values were calculated beforehand in the DFT code, with the same PAW files. A threshold shift is the vacuum step of a blank, which is the same stack with a layer of HfO₂, less this stack's. The blank's layer has as many cations as this one. What HSE06 adds to the blank is taken from a blank with eight. No cell was tested for whether bonds still join the silica to the hafnia.", "check_against_measurements": "At this dose the method failed its check. With La, Al and Y, mean shifts from the blank were 0.165 V off, where predicting no shift gives 0.166, though the three came out in the measured order. From the stack with no layer, which wasn't the check's zero, they were 0.05 V off. The measured values were interpolated or scaled from other doses, and the other elements and quantities are unchecked at this one. No measured shift was compared for Li. No measured shift was compared for Sn.", "limits": "There is no silicon channel, gate metal or fixed charge, and the layer was put at the interface by hand. The potentials have no explicit long-range electrostatics. PET-MAD's energies favour large dipoles more than r²SCAN's do, so it probably exaggerates differences between layers. The slab's free faces can set its gap. The melt's height is fixed by an assumed volume for each oxide, which the added thickness mostly repeats.", "note": "This is one small glass. Its step scatters from glass to glass by 0.6 to 1.2 V, depending on the layer, so only the mean of many is a prediction. A state's shares are as the DFT code divides it among the atoms, and another division would give other shares.", "zero_of_the_shifts": "The blank only adds HfO₂ to HfO₂, which should shift nothing, yet its vacuum step lies 0.21 ± 0.05 V from that of the stack with no layer, for an unknown cause. So the zero of these shifts is unsure by about that much, and those from the blank were mostly more negative than the measured ones.", "threshold_shift_of_all_cells_V": {"mean": -0.306, "standard_error": 0.077, "cells": 124, "mean_from_the_stack_with_no_layer": -0.094}, "r2SCAN": {"vacuum_step_hafnia_less_silica_eV": -0.478, "slab_gap_eV": 3.873, "highest_filled_state_shares": {"Si": 0.0, "O": 0.95, "Hf": 0.03, "Sn": 0.01, "Li": 0.0}, "lowest_empty_state_shares": {"Si": 0.01, "O": 0.53, "Hf": 0.21, "Sn": 0.25, "Li": 0.0}, "threshold_shift_V": -0.754, "largest_force_left_eV_per_angstrom": 0.088, "dopants": {"Li": {"effective_coordination_number": 3.04, "oxygen_bond_angstrom": 1.877, "share_of_its_oxygens_on_Si": 1.0, "share_of_its_oxygens_on_Hf": 0.0}, "Sn": {"effective_coordination_number": 5.34, "oxygen_bond_angstrom": 2.03, "share_of_its_oxygens_on_Si": 0.27, "share_of_its_oxygens_on_Hf": 0.82}}, "Si_O_Si_bridges": 43, "oxygens_on_one_Si": 10, "O_O_bonds": 0}, "structure_from_the_learned_potentials": {"cell_angstrom": [10.5, 10.5, 28.0], "elements": "Si Si O O Si O Si O Si Si O O O O O O Si O O Si O O Si O O O O O Si O O O O Si O O Si Si O O Si O Si Si O O Si Si O O O O O O Si O O O O O O O Si O O Si O Si Si O O Si O O O Hf Hf O Hf Hf O Hf Hf O O O O O O Hf O O O O O O O O O Hf Hf O O O Hf Hf O O O Hf O O O O Hf O Hf O O Hf Hf O Hf Hf Hf Hf O O O O O Hf O Hf O O O O O Hf O O O Hf Sn Sn O O Li O O O Li", "tags": "101011110001111000100001101100000001100111100011101010011100011000010001112212221112122122111221222121121112122221211122121121211122221121211122111111111", "positions_angstrom": [[1.573, 4.5, 13.881], [3.743, 7.962, 6.488], [10.364, 7.606, 13.335], [6.683, 7.696, 8.383], [9.823, 6.378, 12.503], [1.348, 7.944, 9.758], [7.043, 10.04, 11.901], [2.691, 5.626, 9.583], [7.82, 4.75, 7.541], [2.595, 2.684, 7.817], [5.491, 1.182, 6.654], [3.377, 0.418, 13.596], [4.6, 5.103, 13.342], [5.944, 0.169, 12.933], [6.301, 9.833, 10.466], [7.615, 5.301, 9.059], [2.109, 6.927, 8.797], [10.08, 1.79, 8.653], [6.349, 6.68, 10.863], [6.416, 6.373, 9.267], [4.412, 10.348, 8.616], [3.906, 3.559, 8.136], [4.159, 0.345, 7.08], [8.274, 0.585, 11.766], [7.612, 8.573, 12.262], [9.396, 4.462, 7.377], [4.686, 2.565, 12.873], [4.295, 0.86, 11.016], [6.806, 7.455, 6.771], [1.114, 6.364, 7.665], [6.284, 1.548, 9.15], [2.072, 2.208, 9.253], [2.573, 7.153, 5.635], [4.028, 4.717, 9.257], [5.128, 5.672, 8.604], [0.195, 3.911, 10.117], [10.24, 8.133, 9.908], [6.64, 1.864, 7.585], [7.368, 5.939, 6.515], [2.45, 4.049, 12.522], [3.102, 9.797, 14.741], [0.273, 5.113, 12.935], [9.875, 0.278, 11.684], [9.496, 8.738, 6.843], [3.752, 9.564, 6.188], [1.523, 3.654, 7.144], [4.555, 0.98, 12.629], [0.528, 2.402, 9.814], [4.403, 4.159, 10.743], [0.493, 5.216, 5.448], [8.244, 6.046, 12.63], [6.892, 3.44, 7.308], [1.377, 3.164, 14.776], [9.544, 8.254, 8.404], [1.056, 6.641, 6.073], [9.882, 6.765, 10.821], [9.973, 9.47, 10.709], [0.281, 1.457, 11.093], [3.296, 7.754, 8.052], [2.926, 1.389, 6.926], [8.011, 1.134, 7.188], [10.441, 0.045, 13.15], [4.087, 3.978, 12.363], [10.473, 7.84, 5.89], [5.292, 7.533, 6.155], [9.605, 1.288, 7.159], [10.063, 10.273, 6.778], [5.302, 0.422, 9.822], [0.107, 3.94, 6.44], [7.954, 8.522, 6.301], [10.096, 2.412, 6.051], [6.969, 7.064, 12.372], [5.951, 0.699, 16.847], [8.585, 9.489, 18.512], [1.902, 4.074, 20.735], [8.622, 0.573, 22.117], [6.968, 5.708, 17.318], [4.621, 7.579, 20.542], [3.375, 0.575, 22.127], [6.036, 2.325, 21.017], [8.445, 0.925, 16.861], [1.735, 9.261, 17.256], [1.561, 2.632, 16.765], [9.873, 4.077, 20.531], [8.504, 2.39, 18.874], [9.872, 0.576, 20.535], [4.671, 2.329, 22.493], [5.786, 9.159, 18.511], [4.621, 0.579, 20.539], [0.789, 5.825, 21.017], [0.518, 5.906, 18.866], [5.766, 5.885, 18.906], [8.163, 4.06, 16.898], [9.87, 7.577, 20.532], [1.902, 7.577, 20.737], [3.787, 8.44, 14.257], [9.92, 2.328, 22.491], [7.48, 9.326, 22.541], [7.479, 5.821, 22.546], [7.376, 9.603, 16.934], [6.036, 9.325, 21.019], [2.259, 5.716, 14.765], [7.851, 7.531, 17.086], [2.229, 2.326, 22.552], [9.498, 7.595, 18.428], [9.792, 0.734, 18.418], [2.893, 4.186, 16.874], [2.23, 9.326, 22.551], [0.514, 9.348, 18.901], [3.374, 7.576, 22.129], [7.151, 0.575, 20.725], [4.621, 4.083, 20.541], [1.901, 0.576, 20.739], [3.222, 5.798, 18.675], [0.788, 2.325, 21.02], [5.657, 2.234, 18.932], [4.346, 6.614, 14.665], [5.688, 3.936, 17.018], [9.92, 9.322, 22.491], [8.625, 7.572, 22.118], [9.602, 4.119, 18.465], [7.478, 2.323, 22.54], [4.466, 0.439, 18.245], [4.373, 7.495, 18.34], [0.788, 9.325, 21.02], [1.748, 5.872, 17.188], [7.152, 4.076, 20.727], [2.907, 7.547, 16.848], [8.479, 5.808, 18.754], [3.229, 2.059, 18.04], [7.148, 7.573, 20.733], [3.374, 4.075, 22.128], [9.92, 5.823, 22.488], [8.624, 4.073, 22.116], [0.324, 7.664, 16.879], [0.554, 2.463, 18.785], [4.671, 5.826, 22.503], [8.418, 9.322, 15.243], [2.228, 5.826, 22.548], [4.235, 3.916, 18.389], [3.237, 9.32, 18.66], [0.777, 0.655, 16.962], [4.673, 9.328, 22.497], [6.034, 5.823, 21.024], [7.066, 2.38, 17.397], [10.144, 9.157, 14.46], [6.021, 7.096, 13.633], [0.365, 4.272, 16.898], [1.407, 4.759, 11.119], [5.301, 6.715, 16.475], [3.432, 10.302, 16.274], [1.514, 9.393, 15.075], [9.363, 5.056, 9.915]]}, "structure_after_r2SCAN": {"cell_angstrom": [10.5, 10.5, 28.0], "elements": "Si Si O O Si O Si O Si Si O O O O O O Si O O Si O O Si O O O O O Si O O O O Si O O Si Si O O Si O Si Si O O Si Si O O O O O O Si O O O O O O O Si O O Si O Si Si O O Si O O O Hf Hf O Hf Hf O Hf Hf O O O O O O Hf O O O O O O O O O Hf Hf O O O Hf Hf O O O Hf O O O O Hf O Hf O O Hf Hf O Hf Hf Hf Hf O O O O O Hf O Hf O O O O O Hf O O O Hf Sn Sn O O Li O O O Li", "tags": "101011110001111000100001101100000001100111100011101010011100011000010001112212221112122122111221222121121112122221211122121121211122221121211122111111111", "positions_angstrom": [[1.541, 4.58, 13.629], [3.743, 7.962, 6.488], [10.383, 7.635, 13.215], [6.683, 7.696, 8.383], [9.79, 6.433, 12.394], [1.35, 7.931, 9.768], [7.039, 10.099, 11.844], [2.693, 5.623, 9.579], [7.82, 4.75, 7.541], [2.595, 2.684, 7.817], [5.491, 1.182, 6.654], [3.328, 0.658, 13.372], [4.589, 5.282, 13.182], [5.958, 0.282, 12.872], [6.21, 9.82, 10.469], [7.615, 5.301, 9.059], [2.109, 6.927, 8.797], [10.08, 1.79, 8.653], [6.337, 6.706, 10.846], [6.416, 6.373, 9.267], [4.412, 10.348, 8.616], [3.906, 3.559, 8.136], [4.159, 0.345, 7.08], [8.234, 0.651, 11.576], [7.651, 8.636, 12.152], [9.396, 4.462, 7.377], [4.796, 2.723, 12.865], [4.329, 1.051, 10.946], [6.806, 7.455, 6.771], [1.114, 6.364, 7.665], [6.284, 1.548, 9.15], [2.072, 2.208, 9.253], [2.573, 7.153, 5.635], [4.028, 4.717, 9.257], [5.128, 5.672, 8.604], [0.213, 3.955, 10.01], [10.244, 8.187, 9.892], [6.64, 1.864, 7.585], [7.368, 5.939, 6.515], [2.492, 4.137, 12.333], [3.039, 9.983, 14.431], [0.249, 5.144, 12.702], [9.837, 0.338, 11.646], [9.496, 8.738, 6.843], [3.752, 9.564, 6.188], [1.523, 3.654, 7.144], [4.614, 1.155, 12.543], [0.529, 2.427, 9.802], [4.5, 4.162, 10.688], [0.493, 5.216, 5.448], [8.221, 6.113, 12.62], [6.892, 3.44, 7.308], [1.348, 3.235, 14.475], [9.544, 8.254, 8.404], [1.056, 6.641, 6.073], [9.799, 6.819, 10.734], [10.03, 9.549, 10.65], [0.261, 1.537, 11.111], [3.296, 7.754, 8.052], [2.926, 1.389, 6.926], [8.011, 1.134, 7.188], [10.265, 0.071, 13.134], [4.134, 4.077, 12.284], [10.473, 7.84, 5.89], [5.292, 7.533, 6.155], [9.605, 1.288, 7.159], [10.063, 10.273, 6.778], [5.29, 0.451, 9.807], [0.107, 3.94, 6.44], [7.954, 8.522, 6.301], [10.096, 2.412, 6.051], [6.979, 7.152, 12.314], [5.835, 0.953, 16.404], [8.453, 9.739, 18.062], [1.795, 4.311, 20.284], [8.515, 0.81, 21.666], [6.872, 5.948, 16.886], [4.513, 7.816, 20.091], [3.268, 0.812, 21.676], [5.929, 2.562, 20.566], [8.336, 1.152, 16.396], [1.654, 9.513, 16.884], [1.497, 2.785, 16.454], [9.766, 4.314, 20.08], [8.394, 2.628, 18.398], [9.765, 0.813, 20.084], [4.564, 2.565, 22.042], [5.668, 9.397, 18.095], [4.514, 0.816, 20.088], [0.682, 6.062, 20.566], [0.393, 6.234, 18.351], [5.652, 6.066, 18.472], [8.072, 4.305, 16.439], [9.763, 7.813, 20.081], [1.794, 7.814, 20.286], [3.742, 8.656, 13.88], [9.812, 2.565, 22.04], [7.372, 9.563, 22.09], [7.372, 6.058, 22.095], [7.229, 9.842, 16.484], [5.929, 9.562, 20.568], [2.166, 5.853, 14.479], [7.712, 7.77, 16.691], [2.122, 2.562, 22.101], [9.354, 7.847, 17.992], [9.644, 0.955, 17.978], [2.825, 4.364, 16.496], [2.123, 9.563, 22.1], [0.379, 9.529, 18.47], [3.267, 7.812, 21.678], [7.044, 0.812, 20.274], [4.514, 4.32, 20.09], [1.794, 0.812, 20.288], [3.116, 6.009, 18.26], [0.681, 2.562, 20.57], [5.59, 2.49, 18.474], [4.232, 6.842, 14.393], [5.597, 4.181, 16.537], [9.813, 9.558, 22.04], [8.518, 7.808, 21.667], [9.486, 4.353, 18.01], [7.371, 2.56, 22.089], [4.387, 0.661, 17.844], [4.233, 7.731, 17.957], [0.68, 9.561, 20.569], [1.696, 6.015, 16.755], [7.044, 4.312, 20.276], [2.727, 7.759, 16.459], [8.362, 6.032, 18.315], [3.147, 2.273, 17.687], [7.041, 7.81, 20.282], [3.267, 4.312, 21.677], [9.813, 6.059, 22.037], [8.517, 4.309, 21.665], [0.034, 8.107, 16.279], [0.439, 2.69, 18.361], [4.564, 6.063, 22.052], [8.198, 9.49, 14.812], [2.121, 6.063, 22.097], [4.194, 4.159, 17.967], [3.125, 9.543, 18.298], [0.67, 0.854, 16.577], [4.566, 9.565, 22.046], [5.927, 6.06, 20.573], [6.968, 2.621, 16.895], [10.051, 9.117, 14.419], [6.009, 7.261, 13.552], [0.293, 4.464, 16.483], [1.402, 4.845, 10.982], [5.151, 6.987, 16.167], [3.394, 10.492, 15.959], [1.496, 9.579, 14.747], [9.4, 5.109, 9.804]]}, "run_times": ["melt and quench of 2 cells with the learned potential PET-MAD, 64 runs (153 atoms): 2,410 to 6,810 s each on 4 vCPUs (AMD EPYC, Intel Xeon).", "r²SCAN relaxation, 128 runs (153 atoms): 100 to 807 s each on 16 vCPUs (AMD EPYC, Intel Xeon).", "HSE06 single point, 4 runs (153 atoms): 536 to 932 s each on 16 vCPUs (AMD EPYC, Intel Xeon)."]}